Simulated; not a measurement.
{"formula": "LuNi2B2C", "space_group": "I4/mmm", "property": "sound speeds, the Debye temperature, and rough estimates of the thermal conductivity", "method": {"name": "Christoffel's equation for sound, starting from the crystal as relaxed in BLYP", "program": "dft", "run_in": "BLYP", "by_quantity": ["Debye temperature, longitudinal speed of sound, transverse speed of sound: BLYP, from the elastic constants"], "in_general": "The elastic constants, from strained cells in the ground state's own method, give the speeds and the Debye temperature. Cahill's model gives the conductivity of a glass, and Slack's formula a rough one for the crystal, with no scattering calculated and the anharmonicity guessed from Poisson's ratio. In our test on 51 measured crystals, with r²SCAN's elastic constants, Slack's was typically off by a factor of 2.6, either way. The ground state's own program gives the stresses. Our own scripts fit the elastic constants to them, and apply the published formulas."}, "values": {"longitudinal_sound_speed_of_a_polycrystal_in_km/s": 5.65, "shear_sound_speed_of_a_polycrystal_in_km/s": 2.88, "Debye_mean_of_the_sound_speeds_in_km/s": 3.19, "highest_sound_speed_in_any_direction_in_km/s": 6.18, "lowest_sound_speed_in_any_direction_in_km/s": 2.48, "acoustic_impedance_of_a_polycrystal_in_MRayl": 46.4, "Debye_temperature_from_the_elastic_constants_in_K": 427, "least_lattice_thermal_conductivity_at_300_K_by_Cahill's_model_in_W/(m_K)": 1.1, "lattice_thermal_conductivity_at_300_K_by_Slack's_formula_in_W/(m_K)": null}, "structure": {"cell": {"a": 3.52, "c": 10.639}, "sites": [["Lu", "2a", 0, 0, 0], ["Ni", "4d", 0, 0.5, 0.25], ["B", "4e", 0, 0, 0.36], ["C", "2b", 0, 0, 0.5]], "relaxed_in": "BLYP", "starting_structure": "a calculated one from the Materials Project"}, "notes_on_the_results": {"notes": ["Sound, from the elastic constants by the DFT code's BLYP: in a polycrystal 5.65 km/s lengthwise and 2.88 in shear, from a bulk modulus of 171 GPa, a shear modulus of 68.0 GPa and a density of 8.21 g/cm³. Its acoustic impedance is 46.4 MRayl.", "The three waves' speeds in km/s are 5.58, 3.77 and 2.48 along a; 5.86, 2.48 and 2.48 along c. Over all directions they range from 2.48 to 6.18.", "Debye temperature: 427 K, from a mean speed of 3.19 km/s, which is over the single crystal's directions and weights the slowest waves most.", "Cahill's model gives 1.10 W/(m K) at 300 K for the conductivity that its lattice would have as a glass, which is roughly the least that it could have.", "In BLYP it is a metal, whose electrons carry and scatter heat, so Slack's estimate is left out."]}, "run_times": {"this_calculation": ["BLYP relaxation in a fixed cell for the elastic constants, 4 runs (6 atoms, 19×19×19 k-mesh, 4 steps): 41 s to 2.6 min each on 16 vCPUs, summing to 5.5 min."]}}